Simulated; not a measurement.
{"formula": "HfZr2FeCu2Al3", "space_group": "Amm2", "property": "altermagnetism and spin splitting", "method": {"name": "r²SCAN", "program": "dft", "known_error": "Its classing of a given order agreed with a second analysis for all 137 antiferromagnets in our tests, so it is as sure as the calculated order and structure."}, "notes": ["The values leave out spin–orbit coupling.", "The remaining notes are on the crystal's structure and ground state.", "r²SCAN puts the magnetic metals Cr, Fe and Co too low in energy beside many of their compounds, so one that has been made can seem unstable, most of all where that element is among its competing phases.", "A non-collinear magnetic order, of which none was calculated, may be lower.", "r²SCAN can give a metal moments that are too large, or that the real one lacks, and can choose the wrong order."], "values": {"is_altermagnet": false, "largest_spin_moment_within_a_sphere_μB": 1.7}, "structure": {"cell": {"a": 4.079, "b": 11.1, "c": 6.485}, "sites": [["Hf", "2a", 0, 0, 0], ["Zr", "4d", 0, 0.2054, 0.3839], ["Fe", "2a", 0, 0, 0.5971], ["Cu", "4e", 0.5, 0.1644, 0.0894], ["Al", "2b", 0.5, 0, 0.3497], ["Al", "4e", 0.5, 0.1216, 0.7113]], "relaxed_in": "r²SCAN", "starting_structure": "a calculated one from the Open Quantum Materials Database"}, "ground_state": {"method": "r²SCAN", "program": "dft", "energy_above_hull_meV_per_atom": 64, "magnetic_order": "antiferromagnetic"}, "notes_on_the_results": {"notes": ["In the calculated order, spins are opposed in all of the Fe–Fe pairs at 4.08 Å. The real crystal's pattern can be another.", "It isn't an altermagnet, since a translation takes one spin's atoms to the other's, which makes the two spins' bands the same at every k-point. None of the orders that were searched is one."]}}